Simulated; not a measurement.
{"formula": "NiHfTeO6", "space_group": "P-31c", "property": "electronic permittivity and Born charges", "method": {"name": "HSE06 perturbation theory, with the ions held, on the structure from r²SCAN+U (U = 2.4 eV on Ni), in its magnetic order", "program": "dft", "known_error": "In our tests of HSE06 on 15 magnetic insulators, beside four in which it gave no value or didn't finish, the electronic permittivity was typically 6% from the measured one, and no crystal's mean error was much over 10%, except in two compounds of Eu, whose values were 20 and 51% too high."}, "notes": ["The indices and the reflectance, at normal incidence, hold well below the gap and above the vibrations, and the polarisability is by Clausius and Mossotti's relation. A single permittivity is a mean over directions, and the single index and the reflectance follow from the mean electronic permittivity. The principal indices are listed lowest first, and the birefringence is their spread.", "Tensors have x along a and y in the plane of a and b, and a Born tensor is that of the atom at its site's listed position, with a row for each direction of the field.", "The structure's stability wasn't tested in HSE06.", "The values leave out spin–orbit coupling.", "The remaining notes are on the crystal's structure and ground state.", "In our tests on oxides of divalent Mn or Ni, the gap in r²SCAN with a U was mostly too narrow, by up to 1.8 eV.", "r²SCAN+U can choose the wrong magnetic order, or give one to a crystal that really has none."], "structure": {"cell": {"a": 5.247, "c": 8.796}, "sites": [["Ni", "2b", 0, 0, 0], ["Hf", "2c", "1/3", "2/3", 0.25], ["Te", "2d", "2/3", "1/3", 0.25], ["O", "12i", 0.0222, 0.3596, 0.6305]], "relaxed_in": "r²SCAN+U (U = 2.4 eV on Ni)", "starting_structure": "a calculated one from the Alexandria database"}, "values": {"electronic_permittivity": 3.99, "refractive_index": 2.0, "principal_refractive_indices": [1.869, 2.058, 2.058], "birefringence": 0.189, "reflectance_below_the_gap": 0.111, "electronic_polarisability_Å3_per_formula_unit": 12.5, "electronic_permittivity_tensor": [[4.23, 0, 0], [0, 4.23, 0], [0, 0, 3.49]], "born_charges_e": [{"site": "Ni", "mean": 2.55, "tensor": [[2.49, -0.09, 0], [0.09, 2.49, 0], [0, 0, 2.66]]}, {"site": "Hf", "mean": 5.03, "tensor": [[5.78, 0, 0], [0, 5.78, 0], [0, 0, 3.51]]}, {"site": "Te", "mean": 5.03, "tensor": [[5.55, 0, 0], [0, 5.55, 0], [0, 0, 3.99]]}, {"site": "O", "mean": -2.1, "tensor": [[-2.62, -0.36, 0.41], [-0.29, -1.99, -0.45], [0.33, -0.56, -1.69]]}]}, "ground_state": {"method": "r²SCAN+U", "program": "dft", "energy_above_hull_meV_per_atom": 129, "magnetic_order": "antiferromagnetic"}, "run_times": {"this_property": ["HSE06 single point (18 atoms, 18 k-points, spin-polarised): 37 s on 16 vCPUs (Intel Xeon).", "HSE06 DFPT permittivity and Born charges with their ground state (18 atoms, 18 k-points, further k-points of its own for the field's response, spin-polarised): 8.5 min on 16 vCPUs (Intel Xeon).", "Together these used 2.4 vCPU-hours."]}}